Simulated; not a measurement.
{"material": "amorphous SiO₂/largely crystalline HfO₂ with an oxide layer of 75% Sn and 25% C", "family": "dipole layers between amorphous silica and largely crystalline hafnia", "design": {"dopant": "C", "codopant": "Sn", "share": 75}, "added_cations_1e14_per_cm2": {"C": 1.81, "Sn": 5.44}, "method": "Learned potentials made this structure. NEP89 quenched the two films, and PET-MAD relaxed them, and then, with every mass set to 25 u, melted the middle of the stack at 5000 K, held it at 3200 K for 4.5 ps, cooled it to 1400 K in 9 ps and then to 100 K, and relaxed it. r²SCAN at 500 eV (PAW, Γ point, dipole correction) then relaxed it for up to 12 steps, towards 0.12 eV/Å. Atoms tagged 0 stayed where the potentials put them, and those tagged 2 moved as one body. The undoped stacks' and crystalline oxides' values were calculated beforehand in the DFT code, with the same PAW files. A threshold shift is the vacuum step of a blank, which is the same stack with a layer of HfO₂, less this stack's. In trials with C alone, no chain of bonds joined the silica to the hafnia in 12 of 16 cells. The shift of such a cell is that of two separate faces with the oxide between them, and not of a bonded gate stack. About half of the carbon was free CO₂.", "check_against_measurements": "This method missed its check: for six elements, differences between mean shifts were 0.32 V off, where 0.25 was allowed and predicting no change gives 0.44. That supports a large change's direction, and not its size. The other quantities are unchecked. No measured shift was compared for C. No measured shift was compared for Sn.", "limits": "There is no silicon channel, gate metal or fixed charge, and the layer was put at the interface by hand. The potentials have no explicit long-range electrostatics. PET-MAD's energies favour large dipoles more than r²SCAN's do, so it probably exaggerates differences between layers. The slab's free faces can set its gap. The melt's height is fixed by an assumed volume for each oxide, which the added thickness mostly repeats.", "note": "This is one small glass. Its step scatters from glass to glass by 0.6 to 1.2 V, depending on the layer, so only the mean of many is a prediction. A state's shares are as the DFT code divides it among the atoms, and another division would give other shares.", "zero_of_the_shifts": "The blank only adds HfO₂ to HfO₂, which should shift nothing, yet its vacuum step lies 0.26 ± 0.05 V from that of the stack with no layer, for an unknown cause. So the zero of these shifts is unsure by about that much, and those from the blank were mostly more negative than the measured ones. This layer's mean shift is negative from the blank and positive from the stack with no layer, so the calculation doesn't show which way it moves a threshold.", "threshold_shift_of_all_cells_V": {"mean": -0.036, "standard_error": 0.083, "cells": 109, "mean_from_the_stack_with_no_layer": 0.243}, "r2SCAN": {"vacuum_step_hafnia_less_silica_eV": -2.451, "slab_gap_eV": 1.16, "highest_filled_state_shares": {"O": 0.97, "Si": 0.02, "Hf": 0.0, "C": 0.0, "Sn": 0.01}, "lowest_empty_state_shares": {"O": 0.53, "Si": 0.01, "Hf": 0.02, "C": 0.0, "Sn": 0.45}, "threshold_shift_V": 0.776, "largest_force_left_eV_per_angstrom": 0.109, "dopants": {"C": {"effective_coordination_number": 2.49, "oxygen_bond_angstrom": 1.218, "share_of_its_oxygens_on_Si": 0.2, "share_of_its_oxygens_on_Hf": 0.4}, "Sn": {"effective_coordination_number": 5.24, "oxygen_bond_angstrom": 2.053, "share_of_its_oxygens_on_Si": 0.38, "share_of_its_oxygens_on_Hf": 0.58}}, "Si_O_Si_bridges": 42, "oxygens_on_one_Si": 12, "O_O_bonds": 0}, "structure_from_the_learned_potentials": {"cell_angstrom": [10.5, 10.5, 30.0], "elements": "O O O Si O O O Si Si Si O O O O Si O O O O O O O O O O Si Si O O O Si Si O Si O O Si O O O Si Si Si O Si O O Si O O O O O O O O Si O Si O O Si Si O Si O Si Si O Si O O O Hf O O Hf O O Hf O O O Hf O O Hf Hf Hf O O Hf Hf O O O Hf Hf O O O O O O O Hf O Hf Hf Hf O O O O O O O Hf O O Hf O O Hf O Hf O O O Hf Hf O Hf O O O O O O O O Hf Hf O O C Sn O O O O O O O O Sn Sn C O O O O O Sn Sn Sn O O", "tags": "100111011010110110000010100110101110001000001010011100100010110000110111221221111112122221112211212222122111121212221111221121111111212112222121111111111111111111111111", "positions_angstrom": [[10.282, 3.162, 14.725], [8.244, 7.063, 5.339], [1.873, 1.411, 7.158], [1.215, 3.534, 15.324], [5.731, 10.081, 18.761], [2.475, 6.231, 10.295], [1.326, 9.439, 7.427], [6.726, 6.048, 10.889], [9.808, 2.823, 9.74], [7.905, 9.722, 8.634], [6.623, 2.144, 12.361], [9.821, 8.393, 6.617], [7.154, 7.429, 11.619], [1.904, 4.736, 14.47], [4.308, 3.884, 6.547], [2.082, 2.116, 12.808], [3.272, 9.949, 12.426], [9.495, 9.501, 8.964], [7.973, 9.884, 5.423], [5.726, 4.216, 5.824], [7.394, 2.097, 5.691], [3.8, 10.243, 7.652], [7.612, 1.143, 14.588], [7.485, 3.846, 7.74], [7.377, 5.948, 9.402], [7.238, 3.66, 6.128], [0.405, 1.994, 6.907], [0.607, 2.698, 10.654], [5.957, 3.024, 9.954], [1.698, 5.361, 7.894], [3.286, 5.524, 14.254], [2.68, 9.256, 8.275], [3.639, 3.955, 10.69], [2.054, 9.554, 11.439], [8.386, 2.365, 10.394], [7.784, 0.582, 7.753], [1.443, 4.853, 6.363], [3.001, 4.612, 5.853], [7.204, 4.625, 11.597], [8.394, 4.509, 5.349], [8.338, 4.94, 8.598], [3.43, 1.327, 7.548], [1.965, 6.646, 8.833], [0.536, 7.417, 8.89], [7.572, 9.042, 11.66], [4.382, 4.26, 8.151], [9.526, 4.397, 9.514], [0.031, 8.687, 8.02], [7.431, 8.528, 7.596], [2.55, 9.406, 9.888], [0.976, 0.239, 11.274], [6.645, 9.977, 12.631], [0.649, 3.451, 6.271], [0.347, 5.81, 5.56], [7.26, 9.616, 10.111], [4.195, 2.248, 6.46], [9.213, 5.822, 5.875], [9.158, 5.789, 7.502], [6.448, 0.908, 13.414], [9.852, 1.128, 6.027], [3.497, 5.723, 12.685], [0.779, 1.697, 11.933], [8.248, 0.815, 6.2], [3.086, 7.684, 8.214], [8.273, 8.459, 6.18], [10.147, 2.132, 8.303], [3.67, 5.518, 11.111], [4.454, 3.292, 9.475], [3.798, 1.894, 9.02], [7.083, 3.033, 11.123], [9.798, 1.675, 12.6], [5.119, 6.106, 10.707], [9.158, 1.055, 22.385], [5.234, 9.892, 23.086], [9.114, 3.579, 18.183], [3.96, 2.749, 24.284], [5.434, 6.212, 22.773], [0.753, 9.911, 20.618], [9.546, 7.816, 21.902], [2.458, 4.548, 20.476], [0.863, 8.006, 15.392], [1.056, 4.119, 16.818], [10.316, 1.18, 16.46], [2.854, 7.775, 24.03], [3.846, 4.256, 18.999], [1.066, 4.425, 22.591], [5.328, 2.679, 22.743], [7.788, 1.012, 23.922], [0.396, 6.421, 22.573], [4.941, 3.151, 16.52], [9.015, 5.776, 19.735], [6.86, 0.485, 20.233], [2.614, 4.428, 23.893], [3.415, 9.73, 24.479], [8.966, 3.86, 22.033], [7.191, 6.903, 21.733], [10.495, 2.623, 22.85], [2.157, 0.853, 20.146], [6.033, 8.161, 23.575], [6.882, 6.0, 24.271], [3.82, 4.332, 22.248], [6.348, 4.398, 22.366], [9.189, 9.341, 15.084], [8.748, 9.533, 23.884], [1.159, 8.37, 23.121], [9.893, 8.514, 16.833], [0.702, 1.273, 18.796], [1.36, 8.133, 19.514], [8.232, 3.976, 19.978], [8.009, 7.634, 23.445], [0.875, 0.082, 14.163], [9.156, 2.682, 24.403], [4.117, 7.664, 17.817], [1.483, 2.758, 24.456], [1.584, 6.184, 24.334], [1.138, 0.766, 22.915], [6.589, 7.393, 18.987], [8.264, 7.687, 20.107], [9.926, 8.178, 19.043], [0.814, 4.446, 19.549], [10.245, 9.862, 22.322], [3.887, 7.802, 22.372], [3.007, 9.384, 19.876], [5.058, 2.571, 18.592], [6.171, 0.069, 24.661], [5.257, 5.851, 18.583], [5.663, 9.476, 21.145], [1.341, 9.356, 17.615], [8.28, 9.653, 20.725], [10.45, 5.295, 17.941], [1.803, 0.837, 16.987], [3.455, 6.884, 15.058], [7.92, 4.326, 23.769], [4.471, 6.528, 20.303], [6.451, 0.951, 22.357], [1.575, 6.575, 20.875], [6.846, 1.634, 18.032], [6.681, 2.765, 24.252], [9.312, 6.058, 23.781], [3.837, 0.953, 22.408], [4.039, 6.04, 24.292], [9.232, 1.517, 18.186], [2.713, 1.148, 24.054], [5.437, 2.155, 20.494], [3.031, 10.099, 15.81], [10.303, 5.822, 12.758], [6.611, 10.31, 16.765], [5.249, 5.343, 16.571], [1.283, 8.292, 12.158], [8.569, 10.104, 17.689], [9.078, 9.101, 12.192], [6.455, 4.301, 19.104], [9.772, 6.558, 13.5], [4.447, 4.388, 14.744], [4.992, 1.016, 14.119], [4.785, 8.517, 19.627], [9.643, 1.24, 14.509], [4.889, 4.28, 15.971], [1.489, 6.812, 17.937], [9.319, 6.659, 16.933], [2.238, 2.197, 15.503], [3.282, 1.403, 18.444], [1.99, 2.589, 21.042], [10.499, 8.804, 13.607], [2.621, 8.058, 16.422], [3.002, 0.704, 13.943], [8.441, 1.9, 20.051], [0.302, 5.1, 12.024]]}, "structure_after_r2SCAN": {"cell_angstrom": [10.5, 10.5, 30.0], "elements": "O O O Si O O O Si Si Si O O O O Si O O O O O O O O O O Si Si O O O Si Si O Si O O Si O O O Si Si Si O Si O O Si O O O O O O O O Si O Si O O Si Si O Si O Si Si O Si O O O Hf O O Hf O O Hf O O O Hf O O Hf Hf Hf O O Hf Hf O O O Hf Hf O O O O O O O Hf O Hf Hf Hf O O O O O O O Hf O O Hf O O Hf O Hf O O O Hf Hf O Hf O O O O O O O O Hf Hf O O C Sn O O O O O O O O Sn Sn C O O O O O Sn Sn Sn O O", "tags": "100111011010110110000010100110101110001000001010011100100010110000110111221221111112122221112211212222122111121212221111221121111111212112222121111111111111111111111111", "positions_angstrom": [[10.202, 3.087, 14.609], [8.244, 7.063, 5.339], [1.873, 1.411, 7.158], [1.125, 3.566, 15.167], [5.62, 10.244, 18.232], [2.444, 6.243, 10.297], [1.326, 9.439, 7.427], [6.698, 6.031, 10.876], [9.745, 2.788, 9.727], [7.905, 9.722, 8.634], [6.624, 2.14, 12.463], [9.821, 8.393, 6.617], [7.055, 7.42, 11.643], [1.822, 4.694, 14.228], [4.308, 3.884, 6.547], [1.96, 2.084, 12.81], [3.325, 9.988, 12.394], [9.495, 9.501, 8.964], [7.973, 9.884, 5.423], [5.726, 4.216, 5.824], [7.394, 2.097, 5.691], [3.8, 10.243, 7.652], [7.364, 1.091, 14.81], [7.485, 3.846, 7.74], [7.411, 5.957, 9.431], [7.238, 3.66, 6.128], [0.405, 1.994, 6.907], [0.495, 2.611, 10.702], [5.902, 2.996, 10.03], [1.698, 5.361, 7.894], [3.17, 5.559, 14.117], [2.68, 9.256, 8.275], [3.586, 3.95, 10.687], [2.114, 9.52, 11.417], [8.334, 2.342, 10.433], [7.784, 0.582, 7.753], [1.443, 4.853, 6.363], [3.001, 4.612, 5.853], [7.161, 4.617, 11.627], [8.394, 4.509, 5.349], [8.338, 4.94, 8.598], [3.43, 1.327, 7.548], [1.965, 6.646, 8.833], [0.536, 7.417, 8.89], [7.538, 9.002, 11.62], [4.382, 4.26, 8.151], [9.495, 4.364, 9.532], [0.031, 8.687, 8.02], [7.431, 8.528, 7.596], [2.596, 9.435, 9.886], [0.945, 0.131, 11.329], [6.686, 9.965, 12.677], [0.649, 3.451, 6.271], [0.347, 5.81, 5.56], [7.23, 9.613, 10.112], [4.195, 2.248, 6.46], [9.213, 5.822, 5.875], [9.158, 5.789, 7.502], [6.346, 0.867, 13.411], [9.852, 1.128, 6.027], [3.499, 5.85, 12.604], [0.673, 1.595, 11.936], [8.248, 0.815, 6.2], [3.086, 7.684, 8.214], [8.273, 8.459, 6.18], [10.147, 2.132, 8.303], [3.654, 5.523, 11.049], [4.427, 3.295, 9.472], [3.798, 1.894, 9.02], [7.046, 3.027, 11.16], [9.674, 1.444, 12.606], [5.108, 6.058, 10.614], [8.96, 1.353, 22.119], [5.037, 10.19, 22.819], [8.972, 3.779, 17.939], [3.763, 3.047, 24.017], [5.236, 6.51, 22.507], [0.659, 10.158, 20.425], [9.368, 8.13, 21.62], [2.184, 4.819, 20.286], [0.695, 8.05, 15.251], [0.894, 4.319, 16.578], [10.366, 1.226, 16.43], [2.656, 8.073, 23.763], [3.61, 4.622, 18.795], [0.868, 4.723, 22.324], [5.13, 2.977, 22.477], [7.59, 1.31, 23.655], [0.199, 6.719, 22.307], [4.833, 3.233, 16.352], [8.847, 6.043, 19.457], [6.678, 0.806, 19.93], [2.416, 4.726, 23.626], [3.217, 10.028, 24.212], [8.775, 4.155, 21.758], [7.017, 7.222, 21.462], [10.298, 2.921, 22.584], [2.136, 1.078, 20.191], [5.835, 8.458, 23.308], [6.685, 6.298, 24.004], [3.622, 4.63, 21.981], [6.15, 4.696, 22.1], [9.145, 9.598, 14.883], [8.55, 9.831, 23.617], [0.962, 8.668, 22.854], [9.763, 8.707, 16.665], [0.716, 1.516, 18.734], [1.194, 8.413, 19.313], [8.067, 4.252, 19.744], [7.811, 7.932, 23.178], [0.935, 0.021, 14.156], [8.959, 2.98, 24.136], [3.935, 7.784, 17.641], [1.285, 3.056, 24.189], [1.386, 6.481, 24.068], [0.94, 1.064, 22.648], [6.462, 7.684, 18.687], [8.098, 7.947, 19.851], [9.754, 8.527, 18.801], [0.556, 4.628, 19.338], [10.047, 10.16, 22.055], [3.69, 8.1, 22.105], [2.877, 9.617, 19.58], [4.772, 2.984, 18.471], [5.974, 0.367, 24.394], [5.126, 6.14, 18.369], [5.403, 9.888, 20.767], [1.197, 9.499, 17.426], [8.059, 9.956, 20.404], [10.299, 5.504, 17.688], [1.848, 0.941, 16.972], [3.264, 6.857, 15.026], [7.722, 4.624, 23.502], [4.494, 6.802, 20.158], [6.253, 1.249, 22.09], [1.408, 6.821, 20.624], [6.572, 2.001, 17.922], [6.484, 3.062, 23.985], [9.115, 6.356, 23.514], [3.64, 1.251, 22.141], [3.841, 6.338, 24.026], [9.364, 1.813, 18.116], [2.515, 1.446, 23.787], [5.251, 2.443, 20.297], [3.046, 10.144, 15.793], [10.212, 5.811, 12.65], [6.6, 11.004, 16.619], [5.213, 5.412, 16.41], [1.386, 8.237, 12.147], [8.355, 10.496, 17.413], [9.07, 8.998, 12.078], [6.274, 4.574, 18.935], [9.73, 6.552, 13.428], [4.376, 4.467, 14.586], [4.938, 0.918, 14.223], [4.647, 8.744, 19.35], [9.684, 1.132, 14.521], [4.817, 4.373, 15.802], [1.291, 7.007, 17.766], [9.123, 6.902, 16.738], [2.183, 2.278, 15.479], [3.209, 1.639, 18.434], [1.777, 2.874, 20.897], [10.497, 8.816, 13.435], [2.45, 8.142, 16.263], [2.915, 0.692, 13.908], [8.29, 2.165, 19.82], [0.172, 5.085, 11.894]]}, "run_times": ["melt and quench of 2 cells with the learned potential PET-MAD, 64 runs (168 atoms): 2,251 to 5,944 s each on 4 vCPUs (AMD EPYC, Intel Xeon).", "r²SCAN relaxation, 119 runs (168 atoms): 182 to 920 s each on 16 vCPUs (AMD EPYC, Intel Xeon).", "HSE06 single point, 4 runs (168 atoms): 528 to 928 s each on 16 vCPUs (AMD EPYC, Intel Xeon)."]}